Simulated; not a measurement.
{"formula": "Ca2RuIrO6", "space_group": "C2/m", "property": "altermagnetism and spin splitting", "method": {"name": "r²SCAN", "program": "dft", "known_error": "Its classing of a given order agreed with a second analysis for all 137 antiferromagnets in our tests, so it is as sure as the calculated order and structure."}, "notes": ["In the calculated order, spins are opposed in all of the Ir–Ir pairs at 3.16 Å and in all of the Ru–Ru pairs at 3.16 Å. The real crystal's pattern can be another.", "The values leave out spin–orbit coupling.", "The remaining notes are on the crystal's structure and ground state.", "The magnetic orders were compared without spin–orbit coupling, which is strong on Ru and Ir, and can change which is lowest.", "r²SCAN can choose the wrong magnetic order, or give one to a crystal that really has none."], "caution": "The crystal's structure or ground state is in some doubt; see the notes after the results.", "values": {"is_altermagnet": false, "largest_spin_moment_within_a_sphere_μB": 1.04}, "structure": {"cell": {"a": 9.762, "b": 3.158, "c": 7.287, "beta": 90.13}, "sites": [["Ca", "4i", 0.249, 0, 0.7519], ["Ru", "2a", 0, 0, 0], ["Ir", "2c", 0, 0, 0.5], ["O", "4i", 0.0743, 0, 0.2486], ["O", "4i", 0.3736, 0, 0.4517], ["O", "4i", 0.3732, 0, 0.052]], "relaxed_in": "r²SCAN", "starting_structure": "a calculated one, made by putting other elements into a structure from the Materials Project or the Crystallography Open Database and relaxing it with the learned potential PET-OMat"}, "ground_state": {"method": "r²SCAN", "program": "dft", "energy_above_hull_meV_per_atom": 6, "magnetic_order": "antiferromagnetic"}, "notes_on_the_results": {"notes": ["It isn't an altermagnet, since a translation takes one spin's atoms to the other's, which makes the two spins' bands the same at every k-point. None of the orders that were searched is one.", "The remaining notes are on the crystal's structure and ground state.", "In its magnetic order, a distortion strains the crystal by up to 0.5% and shifts atoms by up to 0.02 Å, which is averaged out in the structure that is given.", "Without a U, the gap in r²SCAN of a compound with moments on an open d shell can be several times too narrow."]}}